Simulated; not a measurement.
{"formula": "Na3AgO2", "space_group": "Ibam", "property": "dielectric response", "method": {"name": "r²SCAN perturbation theory, at 0 K", "program": "dft", "known_error": "In our tests against measurements, in r²SCAN, electronic permittivities under 5, in transition metals' compounds, were typically 10% off (4 crystals), and static ones under 20 were 4% off (85, mostly measured at room temperature)."}, "notes": ["The indices and the reflectance, at normal incidence, hold well below the gap and above the vibrations, and the polarisability is by Clausius and Mossotti's relation. A single permittivity is a mean over directions, and the single index and the reflectance follow from the mean electronic permittivity. The principal indices are listed lowest first, and the birefringence is their spread.", "Tensors have x along a and y in the plane of a and b, and a Born tensor is that of the atom at its site's listed position, with a row for each direction of the field. An element's sites are numbered in the structure's order.", "The listed frequencies are harmonic, at Γ and transverse, with each degenerate set given once. Stability away from Γ wasn't calculated.", "The remaining notes are on the crystal's structure and ground state.", "r²SCAN puts Cu's and Ag's filled d levels too high, so such a compound's gap is typically 0.8 to 1.5 eV too narrow, and can close."], "caution": "The crystal's structure or ground state is in some doubt; see the notes after the results.", "values": {"static_permittivity": 6.92, "electronic_permittivity": 3.74, "ionic_permittivity": 3.18, "refractive_index": 1.93, "principal_refractive_indices": [1.887, 1.896, 2.014], "birefringence": 0.126, "reflectance_below_the_gap": 0.101, "electronic_polarisability_Å3_per_formula_unit": 9.87, "static_permittivity_tensor": [[6.85, 0, 0], [0, 6.79, 0], [0, 0, 7.11]], "electronic_permittivity_tensor": [[3.59, 0, 0], [0, 3.56, 0], [0, 0, 4.06]], "born_charges_e": [{"site": "Na1", "mean": 0.98, "tensor": [[1.29, 0, 0], [0, 0.68, 0], [0, 0, 0.97]]}, {"site": "Na2", "mean": 1.02, "tensor": [[0.89, 0, -0.14], [0, 1.23, 0], [0.01, 0, 0.95]]}, {"site": "Ag", "mean": 0.62, "tensor": [[0.74, -0.88, 0], [-0.88, 0.67, 0], [0, 0, 0.45]]}, {"site": "O", "mean": -1.82, "tensor": [[-1.9, 0.52, 0], [0.47, -1.9, 0], [0, 0, -1.66]]}], "infrared_active_frequencies_cm-1": [100, 106, 125, 137, 141, 149, 175, 201, 273, 273, 296, 297, 304, 478, 484], "permittivity_that_each_adds": [0.0, 0.0, 0.0, 0.0, 0.09, 0.02, 0.22, 0.14, 0.28, 0.0, 1.0, 0.27, 0.6, 0.3, 0.25], "other_optical_frequencies_cm-1": [121, 149, 155, 182, 206, 214, 230, 232, 238, 255, 277, 293, 299, 301, 302, 304, 423, 474], "highest_polar_longitudinal_frequency_cm-1": 548}, "structure": {"cell": {"a": 5.432, "b": 10.843, "c": 5.882}, "sites": [["Na", "4a", 0, 0, 0.25], ["Na", "8g", 0, 0.2604, 0.25], ["Ag", "4d", 0.5, 0, 0], ["O", "8j", 0.2258, 0.1353, 0]], "relaxed_in": "r²SCAN", "starting_structure": "a measured one from the Crystallography Open Database"}, "ground_state": {"method": "r²SCAN", "program": "dft", "energy_above_hull_meV_per_atom": 0, "magnetic_order": "none"}, "notes_on_the_results": {"notes": ["Of the 3.18 that the ions add to the mean permittivity, 1.00 comes from the vibration at 296 cm⁻¹ (kinetic energy 74% O and 25% Na), 0.60 from that at 304 cm⁻¹ (77% O and 23% Na) and 0.30 from that at 478 cm⁻¹ (83% O and 15% Ag). The lowest vibration that adds 0.1 or more is at 175 cm⁻¹ (55% Na and 38% Ag), and adds 0.22. The polar vibrations' mean frequency, weighted by what each adds and taken over inverse squares, is 282 cm⁻¹. That leaves out those under 149 cm⁻¹, which together add only 0.09.", "The lowest optical vibration's kinetic energy is 81% Ag and 15% Na, and the highest one's 85% O and 14% Ag.", "The structure's symmetry forbids piezoelectricity.", "The remaining notes are on the crystal's structure and ground state.", "Learned potentials relaxed some other structures of this formula and put them higher, and DFT didn't calculate them, so one may still be lower."]}, "run_times": {"this_property": ["r²SCAN DFPT Γ-point phonons, permittivity and Born charges with their ground state (12 atoms, 96 k-points, further k-points of its own for the field's response): 38 s on 16 vCPUs (AMD EPYC)."]}}